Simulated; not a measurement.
{"series": "Cu in place of Al at the interfaces of Al3Sc (L12)", "what_changes": "the other material or the faces that meet", "about": "These values are gathered from the members' own records, and the series may have further members that aren't given here. A pair of members is compared in the methods that have both. The methods disagree on it if two put it in opposite orders, each by more than any stated margin, and it's otherwise too close to tell if one is within that margin. Signs are counted likewise. A percentage is null where the mean size is within the margin. Agreement between methods doesn't show that they're right.", "quantities": [{"quantity": "segregation energy, in eV: the guest's lowest form at the interface less its lowest in the bulk, so negative where it's bound", "methods_and_checks": [{"for": ["coincidence interface of Al3Sc(111) with two sheets of graphene"], "about": "r²SCAN+rVV10 relaxations, from a learned potential's search, with the other methods as single points on those structures, scaled to their own lattices. They're at 0 K, with one guest in a small periodic cell. A guest is kept to its named sort of site, in the bulk too, though it may prefer another. In our tests on 6 cases at interfaces, twice the area moved the lowest segregation energy by 0.04 eV on average (8% of the mean size, and at most 0.11 eV), and the change in the work of separation by 0.07 eV on average (8% of the mean size, and at most 0.18 eV). Harder searches on other potentials found a form over 0.05 eV lower, in the bulk or at the interface, in none of 20 random cases, and on the faces in 4 of 20. None of those tests had a compound wire or SiO2. Too few measurements could be compared to pass or fail our segregation energies at interfaces. Against the only one, a loosely measured enthalpy at Al's interface with Al₂O₃, r²SCAN bound the guest too weakly, by 57% of the measured size."}, {"for": ["coincidence interface of Al3Sc(111) with Si-terminated 3C-SiC(111)", "coincidence interface of Al3Sc(111) with Ti(0001)", "coincidence interface of Al3Sc(111) with N-terminated wurtzite AlN(000-1)", "coincidence interface of Al3Sc(111) with Ru(0001)", "coincidence interface of Al3Sc(111) with Ti-terminated TiN(111)", "coincidence interface of Al3Sc(111) with Ta-terminated WC-type TaN(0001)", "coincidence interface of Al3Sc(111) with N-terminated TiN(111)", "coincidence interface of Al3Sc(111) with N-terminated WC-type TaN(0001)", "coincidence interface of Al3Sc(111) with O-terminated α-quartz SiO2(0001)"], "about": "r²SCAN relaxations, from a learned potential's search, with the other methods as single points on those structures, scaled to their own lattices. They're at 0 K, with one guest in a small periodic cell. A guest is kept to its named sort of site, in the bulk too, though it may prefer another. In our tests on 6 cases at interfaces, twice the area moved the lowest segregation energy by 0.04 eV on average (8% of the mean size, and at most 0.11 eV), and the change in the work of separation by 0.07 eV on average (8% of the mean size, and at most 0.18 eV). Harder searches on other potentials found a form over 0.05 eV lower, in the bulk or at the interface, in none of 20 random cases, and on the faces in 4 of 20. None of those tests had a compound wire or SiO2. Too few measurements could be compared to pass or fail our segregation energies at interfaces. Against the only one, a loosely measured enthalpy at Al's interface with Al₂O₃, r²SCAN bound the guest too weakly, by 57% of the measured size."}], "members": [{"member": "coincidence interface of Al3Sc(111) with two sheets of graphene", "r²SCAN+rVV10": 0.45, "rev-vdW-DF2": 0.46, "RPBE+D4": 0.45}, {"member": "coincidence interface of Al3Sc(111) with Si-terminated 3C-SiC(111)", "r²SCAN": -0.02, "PBEsol": 0.03, "RPBE": 0.04}, {"member": "coincidence interface of Al3Sc(111) with Ti(0001)", "r²SCAN": 0.25, "PBEsol": 0.26, "RPBE": 0.25}, {"member": "coincidence interface of Al3Sc(111) with N-terminated wurtzite AlN(000-1)", "note": "Unlike atoms of the wire have changed places beside the clean interface, so some may lie on the other element's sites. Sites here are named by their atoms in the clean cell. So a guest or vacancy in such an atom's place is really on the other sublattice, and its binding includes that antisite's removal, while the other element in its place restores the crystal's order.", "r²SCAN": -0.17, "PBEsol": -0.15, "RPBE": -0.08}, {"member": "coincidence interface of Al3Sc(111) with Ru(0001)", "r²SCAN": 0.14, "PBEsol": 0.15, "RPBE": 0.15}, {"member": "coincidence interface of Al3Sc(111) with Ti-terminated TiN(111)", "r²SCAN": 0.21, "PBEsol": 0.22, "RPBE": 0.21}, {"member": "coincidence interface of Al3Sc(111) with Ta-terminated WC-type TaN(0001)", "r²SCAN": 0.29, "PBEsol": 0.29, "RPBE": 0.29}, {"member": "coincidence interface of Al3Sc(111) with N-terminated TiN(111)", "r²SCAN": 0.08, "PBEsol": 0.08, "RPBE": 0.09}, {"member": "coincidence interface of Al3Sc(111) with N-terminated WC-type TaN(0001)", "r²SCAN": 0.08, "PBEsol": 0.08, "RPBE": 0.1}, {"member": "coincidence interface of Al3Sc(111) with O-terminated α-quartz SiO2(0001)", "r²SCAN": -0.89, "PBEsol": -0.63, "RPBE": -0.74}], "agreement": {"margin": 0.05, "all methods": {"on_each_member's_sign": {"agree": 9, "disagree": 0, "too_close_to_tell": 1}, "on_each_pair's_order": {"agree": 30, "disagree": 0, "too_close_to_tell": 6}}, "PBEsol against r²SCAN": {"on_each_member's_sign": {"agree": 8, "disagree": 0, "too_close_to_tell": 1}, "on_each_pair's_order": {"agree": 31, "disagree": 0, "too_close_to_tell": 5}, "mean_difference": 0.04, "mean_absolute_difference_as_percent_of_the_mean_size": 16.9, "mean_absolute_difference_in_changes_between_members_as_percent_of_their_mean_size": 18.9}, "RPBE against r²SCAN": {"on_each_member's_sign": {"agree": 8, "disagree": 0, "too_close_to_tell": 1}, "on_each_pair's_order": {"agree": 31, "disagree": 0, "too_close_to_tell": 5}, "mean_difference": 0.0378, "mean_absolute_difference_as_percent_of_the_mean_size": 16.0, "mean_absolute_difference_in_changes_between_members_as_percent_of_their_mean_size": 15.4}}}, {"quantity": "change in the ideal work of separation, in eV for each guest, when the interface is parted into two free faces, with the guest on the face of the wire", "methods_and_checks": [{"for": ["coincidence interface of Al3Sc(111) with two sheets of graphene"], "about": "r²SCAN+rVV10 relaxations, from a learned potential's search, with the other methods as single points on those structures, scaled to their own lattices. They're at 0 K, with one guest in a small periodic cell. A guest is kept to its named sort of site, in the bulk too, though it may prefer another. In our tests on 6 cases at interfaces, twice the area moved the lowest segregation energy by 0.04 eV on average (8% of the mean size, and at most 0.11 eV), and the change in the work of separation by 0.07 eV on average (8% of the mean size, and at most 0.18 eV). Harder searches on other potentials found a form over 0.05 eV lower, in the bulk or at the interface, in none of 20 random cases, and on the faces in 4 of 20. None of those tests had a compound wire or SiO2. This sort missed its lab check, of the sign of a guest's effect on adhesion. With the guest in the lowest form that counted on either face, r²SCAN (in some cases r²SCAN+rVV10) had the right sign in 12 of 13 cases where it lowers a measured adhesion, and in 6 of 11 where it raises one (3 of 11 before we found values on oxides' faces unsound, and stopped counting them). With the guest kept on the wire's face those were 9 of 13 and 9 of 11. Most of the measurements are loose, and a bare face can be far more reactive than a real one."}, {"for": ["coincidence interface of Al3Sc(111) with Si-terminated 3C-SiC(111)", "coincidence interface of Al3Sc(111) with Ti(0001)", "coincidence interface of Al3Sc(111) with N-terminated wurtzite AlN(000-1)", "coincidence interface of Al3Sc(111) with Ru(0001)", "coincidence interface of Al3Sc(111) with Ti-terminated TiN(111)", "coincidence interface of Al3Sc(111) with Ta-terminated WC-type TaN(0001)", "coincidence interface of Al3Sc(111) with N-terminated TiN(111)", "coincidence interface of Al3Sc(111) with N-terminated WC-type TaN(0001)", "coincidence interface of Al3Sc(111) with O-terminated α-quartz SiO2(0001)"], "about": "r²SCAN relaxations, from a learned potential's search, with the other methods as single points on those structures, scaled to their own lattices. They're at 0 K, with one guest in a small periodic cell. A guest is kept to its named sort of site, in the bulk too, though it may prefer another. In our tests on 6 cases at interfaces, twice the area moved the lowest segregation energy by 0.04 eV on average (8% of the mean size, and at most 0.11 eV), and the change in the work of separation by 0.07 eV on average (8% of the mean size, and at most 0.18 eV). Harder searches on other potentials found a form over 0.05 eV lower, in the bulk or at the interface, in none of 20 random cases, and on the faces in 4 of 20. None of those tests had a compound wire or SiO2. This sort missed its lab check, of the sign of a guest's effect on adhesion. With the guest in the lowest form that counted on either face, r²SCAN (in some cases r²SCAN+rVV10) had the right sign in 12 of 13 cases where it lowers a measured adhesion, and in 6 of 11 where it raises one (3 of 11 before we found values on oxides' faces unsound, and stopped counting them). With the guest kept on the wire's face those were 9 of 13 and 9 of 11. Most of the measurements are loose, and a bare face can be far more reactive than a real one."}], "members": [{"member": "coincidence interface of Al3Sc(111) with two sheets of graphene", "r²SCAN+rVV10": 0.03, "rev-vdW-DF2": 0.02, "RPBE+D4": 0.0}, {"member": "coincidence interface of Al3Sc(111) with Si-terminated 3C-SiC(111)", "note": "In r²SCAN, PBEsol and RPBE, on the faces, the cell without the guest is magnetic, and the guest can change its moments. The clean Al3Sc parts more easily within itself, so this isn't where the joint would break, and its own atoms may also gain by staying on the other face. ", "r²SCAN": 0.5, "PBEsol": 0.43, "RPBE": 0.42}, {"member": "coincidence interface of Al3Sc(111) with Ti(0001)", "note": "In r²SCAN, PBEsol and RPBE, on the faces, the cell without the guest is magnetic, and the guest can change its moments. The clean Al3Sc parts more easily within itself, so this isn't where the joint would break, and its own atoms may also gain by staying on the other face.", "r²SCAN": 0.21, "PBEsol": 0.19, "RPBE": 0.21}, {"member": "coincidence interface of Al3Sc(111) with N-terminated wurtzite AlN(000-1)", "note": "In r²SCAN, PBEsol and RPBE, on the faces, the cell without the guest is magnetic, and the guest can change its moments. The clean Al3Sc parts more easily within itself, so this isn't where the joint would break, and its own atoms may also gain by staying on the other face. So its faces are metastable, and the value of a guest that disturbs them is unsure by up to about 0.4 eV. Unlike atoms of the wire have changed places beside the clean interface, so some may lie on the other element's sites. Sites here are named by their atoms in the clean cell. So a guest or vacancy in such an atom's place is really on the other sublattice, and its binding includes that antisite's removal, while the other element in its place restores the crystal's order.", "r²SCAN": 0.03, "PBEsol": 0.1, "RPBE": 0.0}, {"member": "coincidence interface of Al3Sc(111) with Ru(0001)", "note": "The clean Al3Sc parts more easily within itself, so this isn't where the joint would break, and its own atoms may also gain by staying on the other face.", "r²SCAN": 0.34, "PBEsol": 0.32, "RPBE": 0.32}, {"member": "coincidence interface of Al3Sc(111) with Ti-terminated TiN(111)", "note": "In r²SCAN, PBEsol and RPBE, on the faces, the cell without the guest is magnetic, and the guest can change its moments. The clean Al3Sc parts more easily within itself, so this isn't where the joint would break, and its own atoms may also gain by staying on the other face.", "r²SCAN": 0.27, "PBEsol": 0.24, "RPBE": 0.26}, {"member": "coincidence interface of Al3Sc(111) with Ta-terminated WC-type TaN(0001)", "note": "In r²SCAN, on the faces, the cell without the guest is magnetic, which may be an artefact. The clean Al3Sc parts more easily within itself, so this isn't where the joint would break, and its own atoms may also gain by staying on the other face.", "r²SCAN": 0.18, "PBEsol": 0.17, "RPBE": 0.18}, {"member": "coincidence interface of Al3Sc(111) with N-terminated TiN(111)", "note": "The clean Al3Sc parts more easily within itself, so this isn't where the joint would break, and its own atoms may also gain by staying on the other face.", "r²SCAN": 0.4, "PBEsol": 0.39, "RPBE": 0.39}, {"member": "coincidence interface of Al3Sc(111) with N-terminated WC-type TaN(0001)", "note": "The clean Al3Sc parts more easily within itself, so this isn't where the joint would break, and its own atoms may also gain by staying on the other face. So its faces are metastable, and the value of a guest that disturbs them is unsure by up to about 1.4 eV.", "r²SCAN": 0.39, "PBEsol": 0.38, "RPBE": 0.38}, {"member": "coincidence interface of Al3Sc(111) with O-terminated α-quartz SiO2(0001)", "note": "In r²SCAN, PBEsol and RPBE, on the faces, the cell without the guest is magnetic, and the guest can change its moments. The clean Al3Sc parts more easily within itself, so this isn't where the joint would break, and its own atoms may also gain by staying on the other face. So its faces are metastable, and the value of a guest that disturbs them is unsure by up to about 3.8 eV. The bare oxygen-rich face is far more reactive than a real one, and the lowest way of pairing its oxygens wasn't searched for.", "r²SCAN": 0.96, "PBEsol": 0.73, "RPBE": 0.8}], "agreement": {"margin": 0.05, "all methods": {"on_each_member's_sign": {"agree": 8, "disagree": 0, "too_close_to_tell": 2}, "on_each_pair's_order": {"agree": 30, "disagree": 0, "too_close_to_tell": 6}}, "PBEsol against r²SCAN": {"on_each_member's_sign": {"agree": 8, "disagree": 0, "too_close_to_tell": 1}, "on_each_pair's_order": {"agree": 30, "disagree": 0, "too_close_to_tell": 6}, "mean_difference": -0.0367, "mean_absolute_difference_as_percent_of_the_mean_size": 14.3, "mean_absolute_difference_in_changes_between_members_as_percent_of_their_mean_size": 27.6}, "RPBE against r²SCAN": {"on_each_member's_sign": {"agree": 8, "disagree": 0, "too_close_to_tell": 1}, "on_each_pair's_order": {"agree": 30, "disagree": 0, "too_close_to_tell": 6}, "mean_difference": -0.0356, "mean_absolute_difference_as_percent_of_the_mean_size": 9.8, "mean_absolute_difference_in_changes_between_members_as_percent_of_their_mean_size": 18.0}}}]}